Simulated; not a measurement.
{"formula": "CaCo4Sn4Ge2", "space_group": "I-42m", "property": "plasma frequency and Fermi velocity", "method": {"name": "r²SCAN", "program": "The DFT code and BoltzTraP2 26.3.1", "known_error": "In our tests on 28 metals, its plasma frequencies missed the measured ones by 13% in the median and were mostly too high, most of all in the magnets Fe and FeSn, at 1.7 and 2.6 times the measured."}, "notes": ["BoltzTraP2 interpolated the bands from 114 irreducible k-points. The sums over the Fermi surface are at 300 K, without spin–orbit coupling. The plasma frequency is Drude's, unscreened. All electrons are taken to have one mean free path λ, which isn't calculated. Correlations that make electrons heavier are left out.", "These are the figures of the magnetic order that is given, and can change much with that order.", "The remaining notes are on the crystal's structure and ground state.", "r²SCAN puts the magnetic metals Cr, Fe and Co too low in energy beside many of their compounds, so one that has been made can seem unstable, most of all where that element is among its competing phases. r²SCAN puts grey tin, the reference for Sn, about 0.1 eV per atom too far below white tin, the metal (against the real difference in Mehl et al., arXiv:2010.07168). So a metal's formation energy can be about 0.1 eV too high for each Sn atom, as our fit to measured intermetallics also finds, with a wide scatter. That changes its energy above the hull only where elemental Sn is a competing phase."], "caution": "The crystal's structure or ground state is in some doubt; see the notes after the results.", "structure": {"cell": {"a": 6.377, "c": 9.416}, "sites": [["Ca", "2a", 0, 0, 0], ["Co", "8i", 0.1766, 0.1766, 0.4293], ["Sn", "8i", 0.1781, 0.1781, 0.7051], ["Ge", "4c", 0, 0.5, 0]], "relaxed_in": "r²SCAN", "starting_structure": "a calculated one from the Open Quantum Materials Database"}, "values": {"plasma_frequency_eV": 2.7, "rms_fermi_velocity_1e5_m_per_s": 3.4, "resistivity_times_mean_free_path_1e-16_ohm_m2": 24.5, "lowest_plasma_frequency_eV": 2.11, "highest_plasma_frequency_eV": 2.96, "resistivity_times_mean_free_path_along_best_axis_1e-16_ohm_m2": 20.9, "resistivity_times_mean_free_path_along_worst_axis_1e-16_ohm_m2": 37.4, "spin_polarisation_of_current_percent": 17}, "ground_state": {"method": "r²SCAN", "program": "dft", "energy_above_hull_meV_per_atom": 66, "magnetic_order": "ferromagnetic", "kind_of_order_is_decided_in_this_method": false}, "notes_on_the_results": {"notes": ["The plasma frequency is 2.96 eV in the ab plane and 2.11 along c, with a root mean square of 2.70.", "The resistivity times λ is 20.9 × 10⁻¹⁶ Ω m² in the ab plane and 37.4 along c, with a harmonic mean of 24.5.", "The mean plasma frequency is 2.07 eV for the majority spin and 1.74 eV for the minority spin, which add in squares. In these sums the two spins have 0.27 and 0.15 states per eV and atom, with root-mean-square velocities of 3.25 and 3.66 × 10⁵ m/s. With one relaxation time, the current's spin polarisation is 17%, in favour of the majority spin.", "The remaining notes are on the crystal's structure and ground state.", "The magnetic order is undecided, since the lowest states are too close to rank with confidence. DFT often gives a metal weak moments that the real one lacks, so this one's may not be real."]}, "run_times": {"this_property": ["r²SCAN single point with band energies, 3 runs (11 atoms, 8×8×8 k-mesh, spin-polarised): from 30 s (bands at 48 k-points) to 85 s (bands at 320 k-points) on 16 vCPUs (AMD EPYC), summing to 2.8 min.", "BoltzTraP2, band interpolation and Boltzmann transport, 2 runs (11 atoms, 8 bands): 6 s (48 irreducible k-points) and 7 s (114 irreducible k-points) on 4 vCPUs (AMD EPYC).", "Together these used 45 vCPU-minutes."]}}